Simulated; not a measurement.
{"formula": "Fe2InO4", "space_group": "C2/m", "property": "magnetic moments under pressure", "method": {"name": "r²SCAN+U (U = 2.5 eV on Fe), from cells of slightly less and more volume with the shape and atoms relaxed, at 0 K", "program": "dft", "known_error": "In our tests of r²SCAN on three strongly magnetic metals, the net moment's fall with pressure was within 12% of the measured one in two of them, but three times too small in YFe₂, and in 29 crystals whose d ln m/d ln V was 1 or more, another meta-GGA found no magnetic order in half, and typically differed by a factor of two in the rest."}, "notes": ["The remaining notes are on the crystal's structure and ground state.", "r²SCAN+U can choose the wrong magnetic order, or give one to a crystal that really has none.", "With a U, an order of the d orbitals can distort a crystal far more than it really does."], "caution": "The crystal's structure or ground state is in some doubt; see the notes after the results.", "values": {"log_moment_slope_with_log_volume": 0.08, "hydrostatic_bulk_modulus_GPa": 171}, "structure": {"cell": {"a": 5.824, "b": 3.383, "c": 8.745, "beta": 101.99}, "sites": [["Fe", "4i", 0.2153, 0, 0.6455], ["In", "2a", 0, 0, 0], ["O", "4i", 0.1306, 0, 0.3872], ["O", "4i", 0.2961, 0, 0.8783]], "relaxed_in": "r²SCAN+U (U = 2.5 eV on Fe)", "starting_structure": "a calculated one from the Materials Project"}, "ground_state": {"method": "r²SCAN+U", "program": "dft", "energy_above_hull_meV_per_atom": 49, "magnetic_order": "antiferromagnetic"}, "notes_on_the_results": {"notes": ["With 2% less and more volume (steps of 0.02 in ln V), and the shape and atoms relaxed, in the same magnetic order, the pressure changes by +3.57 and −3.27 GPa, which is a bulk modulus of 171 GPa. Each 1% of volume changes a by 0.29%, b by 0.29% and c by 0.42%, and the angles too.", "The integral of the spin density's size, which is 1.22 μB per atom, changes by −0.17% when squeezed and by +0.16% when stretched, so d ln m/d ln V is 0.08.", "The remaining notes are on the crystal's structure and ground state.", "The crystal's relaxation began in space group R-3m with 7 atoms in the primitive cell, and didn't keep that symmetry.", "The lowest calculated mixture of competing phases rests on the fitted energy of Fe, with which that metal's compounds are usually off by 0.1 eV for each of its atoms, and seldom by over 0.3. Alloys and other metal-rich compounds of Fe are left out in r²SCAN+U, and one of them might lower the mixture.", "The crystal comes out as a metal with its U, which suits insulators: a U favours moments, and an order of charges or orbitals that would open a gap can be missed."]}, "run_times": {"this_property": ["r²SCAN+U relaxation in a fixed cell, 7 runs (14 atoms, 540 k-points, spin-polarised): from 30 s (3 steps) to 55 s (4 steps) on 16 vCPUs (AMD EPYC), summing to 4.5 min."]}}